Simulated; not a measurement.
{"formula": "BaAg2SiTeSe3", "space_group": "Cm", "property": "lattice thermal conductivity", "of": {"temperature_K": 300}, "method": {"name": "harmonic phonons by finite displacements in r²SCAN+rVV10", "program": "Our DFT code for the forces and phonopy 4.13 for the interpolation, with our own scripts for the force constants and sums", "known_error": "In our tests of r²SCAN, 11 of 136 crystals with a measured structure had an imaginary mode, and in 7 crystals whose lowest mode was at 20i to 73i cm⁻¹, VASP's lay within 9 cm⁻¹ of it."}, "notes": ["The values leave out spin–orbit coupling.", "The remaining notes are on the crystal's structure and ground state.", "r²SCAN+rVV10 puts Cu's and Ag's filled d levels too high, so such a compound's gap is typically 0.6 to 1.1 eV too narrow, and can close."], "structure": {"cell": {"a": 8.389, "b": 9.984, "c": 6.594, "beta": 128.26}, "sites": [["Ag", "4b", 0, 0.2438, 0], ["Ba", "2a", 0.4868, 0, 0.4594], ["Si", "2a", 0.022, 0, 0.5097], ["Te", "2a", 0.6654, 0, 0.0955], ["Se", "2a", 0.0291, 0, 0.8608], ["Se", "4b", 0.1684, 0.1894, 0.503]], "relaxed_in": "r²SCAN+rVV10", "starting_structure": "a calculated one from the Open Quantum Materials Database"}, "values": {"conductivity_W_per_m_K": null}, "ground_state": {"method": "r²SCAN+rVV10", "program": "our DFT code", "energy_above_hull_meV_per_atom": 46, "magnetic_order": "none"}, "notes_on_the_results": {"notes": ["No conductivity was calculated, since the Boltzmann equation needs every phonon to be real.", "There are imaginary modes at 1 of the 6 wavevectors that were calculated. The lowest calculated mode is 11i cm⁻¹ at Γ. It has 97% of its kinetic energy on Ag, and moves the atoms mostly along a. Ag moves furthest. So the crystal would probably distort at 0 K, unless zero-point motion prevents it. Heat can make such a structure stable, which harmonic phonons can't show."]}, "run_times": {"this_property": ["Our DFT code, r²SCAN+rVV10 single point, 121 runs: from 10 s (8 atoms, 288 k-points) to 89 s (16 atoms, 144 k-points) on 16 vCPUs, summing to 91 min.", "Our DFT code, r²SCAN DFPT permittivity and Born charges with their ground state (8 atoms, 5×5×5 k-mesh, further k-points of its own for the field's response): 1.8 min on 16 vCPUs (Intel Xeon).", "phonopy, phonon spectrum and thermal properties from given force constants (8 atoms): 3 s on 4 vCPUs (AMD EPYC).", "phonopy, phonon density of states from given force constants (8 atoms): 2 s on 4 vCPUs (AMD EPYC).", "Together these used 25 vCPU-hours."]}}